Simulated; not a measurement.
{"material": "amorphous Zn₀.₆Ti₀.₄O₁.₀₂N₀.₂₅ on 4H-SiC", "family": "amorphous insulators on GaN and silicon carbide", "design": {"channel": "4H-SiC", "host": "Zn", "guest": "Ti", "share": 0.4, "nitrogen": 0.2}, "what": "one cell of amorphous Zn₀.₆Ti₀.₄O₁.₀₂N₀.₂₅", "formula": "Ti22Zn33N14O56", "method": "Quenched from the melt with the learned potential PET-MAD, which also gave the vibrations, and relaxed with its cell in r²SCAN (our DFT code). The gap with vibrations is from one snapshot, so its difference from the gap at rest is noisy. A gap is at Γ. It passes over one filled level for every 20 anions, and up to as many empty ones that are spread over fewer than ten atoms. The optical permittivity is from r²SCAN in VASP.", "check_against_measurements": {"summary": "Barriers for holes were compared with 18 photoemission values from three groups, mostly of simple oxides on GaN. A change of insulator within one group's values was 0.63 eV off, against 1.03 eV for predicting no change, but among the metal oxides alone it was hardly better than predicting no change. Barriers for electrons failed the same check (1.6 eV off, no better than no change), and oxynitrides, the interface's own dipole and the other properties are unchecked.", "properties": {"barrier for holes": {"bar": "missed, with an error in a change of 0.63 eV, where 0.5 was allowed and predicting no change gives 1.03", "least_change_taken_as_resolved": "0.65 eV"}}, "failed": {"barrier for electrons": "an error in a change of 1.63 eV, against a bar of 0.50 and 1.60 for predicting no change"}}, "known_limit": "Against 12 measured cases on GaN and SiC, ten of this method's conduction edges were within about 0.8 eV, as often high as low. MgO's was about 3 eV too low, and that of an oxide of Al and Ti 1.5 eV too high. So a change in the barrier for electrons between insulators was no better than predicting none.", "caveats": ["By our own rule, a cell is partly crystallised if its cations' strongest Bragg peak is over half a perfect crystal's. Glassy ones have 0.15 to 0.4 of it, and some lie between.", "The hybrid's gaps of these glasses can miss those of real films by about 2 eV either way. Silica's is 9.9 eV against a measured 8.9 (Afanas'ev and Stesmans, 2000), and MgO's barriers on GaN are 2.3 eV for holes and 0.1 for electrons, against a measured 1.2 and 2.8 (Supardan and colleagues, 2019)."], "quench_ps": 15.3, "partly_crystallised": false, "density_g_cm3": 4.438, "optical_permittivity_zz": 4.736, "gap_ev": {"r2scan": 2.761, "hse06": 3.845, "dielectric_dependent_pbe0": 4.251, "dielectric_dependent_pbe0_with_vibrations": 4.05}, "cations": {"Ti": {"anions_around": 5.0, "median_bond_angstrom": 1.908}, "Zn": {"anions_around": 3.818, "median_bond_angstrom": 1.981}}, "largest_force_left_ev_angstrom": 0.038, "structure_from_learned_potential": {"lattice_angstrom": [[11.798, 0.0, 0.0], [0.0, 11.798, 0.0], [0.0, 0.0, 11.798]], "sites_fractional": [["Zn", 0.6804, 0.8969, 0.8818], ["O", 0.9997, 0.9185, 0.1018], ["N", 0.9336, 0.8742, 0.6224], ["O", 0.2796, 0.0671, 0.2208], ["O", 0.007, 0.2327, 0.1513], ["O", 0.3085, 0.7606, 0.403], ["O", 0.9652, 0.4633, 0.129], ["Zn", 0.6614, 0.6062, 0.7189], ["N", 0.8255, 0.1069, 0.0363], ["Zn", 0.1751, 0.7329, 0.3234], ["O", 0.6212, 0.7531, 0.8332], ["N", 0.393, 0.1026, 0.0038], ["N", 0.3886, 0.5609, 0.2002], ["O", 0.2199, 0.706, 0.0143], ["Ti", 0.914, 0.9829, 0.9939], ["O", 0.31, 0.1725, 0.6014], ["Zn", 0.4678, 0.0308, 0.8768], ["Ti", 0.9029, 0.2247, 0.6334], ["Zn", 0.6735, 0.672, 0.3374], ["Zn", 0.0427, 0.7718, 0.6912], ["O", 0.7809, 0.1268, 0.5794], ["Zn", 0.5378, 0.0843, 0.0849], ["Zn", 0.4426, 0.4828, 0.8396], ["Ti", 0.5838, 0.8687, 0.2019], ["Zn", 0.0279, 0.904, 0.4945], ["Zn", 0.329, 0.3127, 0.6995], ["Ti", 0.9009, 0.5293, 0.722], ["Zn", 0.1564, 0.9875, 0.3135], ["O", 0.3181, 0.5597, 0.593], ["Ti", 0.1876, 0.4141, 0.85], ["Ti", 0.796, 0.7646, 0.0942], ["Ti", 0.8895, 0.8399, 0.3139], ["Zn", 0.7621, 0.046, 0.2021], ["O", 0.8879, 0.7015, 0.2243], ["Zn", 0.4851, 0.5218, 0.0904], ["Zn", 0.4282, 0.6728, 0.3213], ["Ti", 0.1757, 0.5448, 0.6239], ["O", 0.8214, 0.8556, 0.9669], ["O", 0.6358, 0.7643, 0.0861], ["O", 0.1923, 0.858, 0.2026], ["Zn", 0.2374, 0.8746, 0.8251], ["O", 0.9758, 0.5414, 0.8604], ["Ti", 0.1302, 0.8299, 0.0667], ["N", 0.7707, 0.8804, 0.215], ["Zn", 0.7373, 0.1435, 0.8872], ["O", 0.1012, 0.2967, 0.9109], ["Ti", 0.4021, 0.0378, 0.6289], ["N", 0.7732, 0.3631, 0.0381], ["O", 0.4959, 0.5968, 0.7326], ["N", 0.6708, 0.8869, 0.5797], ["Zn", 0.7646, 0.2176, 0.4248], ["Ti", 0.9987, 0.6061, 0.1651], ["O", 0.505, 0.9521, 0.7423], ["Ti", 0.8565, 0.2372, 0.1271], ["Ti", 0.3251, 0.9852, 0.0951], ["O", 0.8049, 0.7659, 0.4279], ["O", 0.2826, 0.9513, 0.6866], ["O", 0.8074, 0.6677, 0.6785], ["O", 0.6168, 0.0341, 0.949], ["Zn", 0.4053, 0.2795, 0.492], ["O", 0.692, 0.3331, 0.5119], ["O", 0.1843, 0.7433, 0.6058], ["Ti", 0.7997, 0.7952, 0.5834], ["Zn", 0.0098, 0.1857, 0.8542], ["O", 0.8702, 0.5167, 0.4746], ["O", 0.6349, 0.5682, 0.5511], ["O", 0.4325, 0.7731, 0.5977], ["Zn", 0.5413, 0.8516, 0.482], ["Zn", 0.7384, 0.4702, 0.1623], ["Ti", 0.68, 0.395, 0.9076], ["Zn", 0.9278, 0.9996, 0.7244], ["O", 0.414, 0.9671, 0.4998], ["O", 0.6356, 0.2729, 0.824], ["O", 0.1132, 0.5063, 0.4828], ["O", 0.2177, 0.9347, 0.9871], ["Zn", 0.9725, 0.1625, 0.3262], ["O", 0.4562, 0.5344, 0.4192], ["O", 0.1806, 0.957, 0.4768], ["Ti", 0.288, 0.8326, 0.5403], ["O", 0.0975, 0.7839, 0.8443], ["Zn", 0.255, 0.573, 0.1134], ["N", 0.3663, 0.2835, 0.3412], ["O", 0.3714, 0.7823, 0.8451], ["Zn", 0.6003, 0.2862, 0.6527], ["O", 0.1341, 0.6055, 0.2311], ["O", 0.0292, 0.1337, 0.6467], ["O", 0.7577, 0.0046, 0.776], ["Zn", 0.9948, 0.4, 0.4918], ["O", 0.9739, 0.9753, 0.3443], ["Zn", 0.0949, 0.3512, 0.0772], ["O", 0.9992, 0.0237, 0.8711], ["N", 0.4624, 0.3715, 0.6152], ["Ti", 0.4784, 0.7726, 0.7495], ["N", 0.3363, 0.3601, 0.8643], ["O", 0.1963, 0.5745, 0.796], ["Zn", 0.1611, 0.118, 0.539], ["O", 0.781, 0.6104, 0.0443], ["O", 0.4411, 0.8927, 0.1266], ["N", 0.6934, 0.5157, 0.3045], ["O", 0.1356, 0.1692, 0.37], ["N", 0.5609, 0.4958, 0.9584], ["O", 0.547, 0.128, 0.6258], ["O", 0.8632, 0.2087, 0.7856], ["O", 0.5967, 0.028, 0.2193], ["Ti", 0.6709, 0.0273, 0.6466], ["Ti", 0.2508, 0.2176, 0.2659], ["O", 0.1618, 0.4948, 0.997], ["Zn", 0.6328, 0.6475, 0.96], ["Ti", 0.1158, 0.6418, 0.9107], ["O", 0.2447, 0.2954, 0.1292], ["Ti", 0.7213, 0.4779, 0.4558], ["O", 0.7537, 0.4887, 0.8047], ["N", 0.8089, 0.1873, 0.2722], ["N", 0.5561, 0.7839, 0.332], ["Zn", 0.8827, 0.4863, 0.9815], ["O", 0.9258, 0.3884, 0.6617], ["O", 0.0287, 0.7616, 0.3935], ["Zn", 0.3293, 0.2528, 0.9899], ["Zn", 0.9902, 0.6273, 0.4716], ["Ti", 0.4688, 0.5257, 0.571], ["O", 0.0116, 0.6979, 0.0407], ["O", 0.1753, 0.3941, 0.6878], ["Zn", 0.3923, 0.4346, 0.3021], ["O", 0.0139, 0.6108, 0.6488], ["O", 0.934, 0.2556, 0.4707]]}, "structure_after_r2scan": {"lattice_angstrom": [[12.298, -0.186, 0.2], [-0.186, 11.373, 0.176], [0.2, 0.176, 11.52]], "sites_fractional": [["Zn", 0.6814, 0.8971, 0.9054], ["O", 0.9994, 0.9013, 0.1297], ["N", 0.9369, 0.8868, 0.6281], ["O", 0.3056, 0.0537, 0.2341], ["O", 0.0087, 0.2262, 0.1725], ["O", 0.2851, 0.7683, 0.4019], ["O", 0.921, 0.4413, 0.1407], ["Zn", 0.6625, 0.6115, 0.7039], ["N", 0.8402, 0.1113, 0.0418], ["Zn", 0.1558, 0.6674, 0.3724], ["O", 0.6214, 0.7595, 0.8303], ["N", 0.4006, 0.1051, 0.0052], ["N", 0.3652, 0.5671, 0.1961], ["O", 0.2051, 0.6952, 0.0169], ["Ti", 0.9205, 0.9804, 0.0146], ["O", 0.3195, 0.1726, 0.6076], ["Zn", 0.4895, 0.0469, 0.8796], ["Ti", 0.9126, 0.2274, 0.6255], ["Zn", 0.5967, 0.6334, 0.3389], ["Zn", 0.0405, 0.7807, 0.6947], ["O", 0.7871, 0.132, 0.5769], ["Zn", 0.5303, 0.0991, 0.0968], ["Zn", 0.4433, 0.4881, 0.8361], ["Ti", 0.5832, 0.8742, 0.199], ["Zn", 0.0288, 0.9218, 0.4884], ["Zn", 0.335, 0.3241, 0.6868], ["Ti", 0.8949, 0.5329, 0.7206], ["Zn", 0.2388, 0.9301, 0.3388], ["O", 0.3199, 0.5551, 0.6015], ["Ti", 0.188, 0.4017, 0.8468], ["Ti", 0.7879, 0.7597, 0.1039], ["Ti", 0.9017, 0.8613, 0.2963], ["Zn", 0.7537, 0.0615, 0.2005], ["O", 0.8766, 0.6995, 0.2283], ["Zn", 0.4603, 0.5288, 0.0817], ["Zn", 0.395, 0.6976, 0.3015], ["Ti", 0.1783, 0.5494, 0.6258], ["O", 0.8256, 0.8558, 0.9732], ["O", 0.6342, 0.7712, 0.0828], ["O", 0.2129, 0.8509, 0.1926], ["Zn", 0.2453, 0.8543, 0.8348], ["O", 0.9607, 0.5399, 0.8609], ["Ti", 0.1314, 0.8253, 0.0742], ["N", 0.7719, 0.8889, 0.2166], ["Zn", 0.7513, 0.1468, 0.898], ["O", 0.1168, 0.2664, 0.9095], ["Ti", 0.4085, 0.0432, 0.623], ["N", 0.755, 0.3514, 0.0228], ["O", 0.505, 0.6048, 0.7253], ["N", 0.6653, 0.8984, 0.5683], ["Zn", 0.78, 0.2218, 0.4246], ["Ti", 0.9724, 0.5842, 0.1854], ["O", 0.5104, 0.9678, 0.7385], ["Ti", 0.8645, 0.255, 0.1327], ["Ti", 0.3296, 0.9739, 0.0953], ["O", 0.8298, 0.7843, 0.4373], ["O", 0.2963, 0.9392, 0.6909], ["O", 0.8069, 0.6703, 0.6627], ["O", 0.6231, 0.0411, 0.9661], ["Zn", 0.4539, 0.2653, 0.4855], ["O", 0.7073, 0.3428, 0.5144], ["O", 0.1865, 0.7354, 0.6225], ["Ti", 0.8011, 0.8174, 0.5849], ["Zn", 0.039, 0.1651, 0.8185], ["O", 0.8827, 0.5205, 0.4205], ["O", 0.6352, 0.5789, 0.5311], ["O", 0.4315, 0.7735, 0.5973], ["Zn", 0.5398, 0.8601, 0.4759], ["Zn", 0.7123, 0.4429, 0.1573], ["Ti", 0.6669, 0.392, 0.9015], ["Zn", 0.9009, 0.9962, 0.7454], ["O", 0.4086, 0.9713, 0.49], ["O", 0.6368, 0.2619, 0.8161], ["O", 0.1253, 0.524, 0.4779], ["O", 0.22, 0.9343, 0.9855], ["Zn", 0.0109, 0.1649, 0.332], ["O", 0.4517, 0.5589, 0.4115], ["O", 0.1844, 0.9604, 0.4928], ["Ti", 0.2892, 0.8333, 0.5586], ["O", 0.0976, 0.7784, 0.8488], ["Zn", 0.2291, 0.5559, 0.1224], ["N", 0.3988, 0.2791, 0.3373], ["O", 0.3832, 0.7762, 0.8527], ["Zn", 0.6091, 0.3002, 0.6504], ["O", 0.1074, 0.5773, 0.2403], ["O", 0.0461, 0.154, 0.6429], ["O", 0.7411, 0.9994, 0.7739], ["Zn", 0.0015, 0.4188, 0.4685], ["O", 0.9562, 0.0004, 0.3547], ["Zn", 0.1082, 0.3163, 0.0777], ["O", 0.9976, 0.0078, 0.8798], ["N", 0.4746, 0.3803, 0.6078], ["Ti", 0.4863, 0.7818, 0.7506], ["N", 0.3345, 0.3662, 0.8575], ["O", 0.1747, 0.566, 0.797], ["Zn", 0.1754, 0.1323, 0.5409], ["O", 0.7651, 0.6073, 0.044], ["O", 0.4453, 0.888, 0.1196], ["N", 0.6709, 0.4974, 0.2997], ["O", 0.1643, 0.1931, 0.3796], ["N", 0.5506, 0.4917, 0.9596], ["O", 0.5467, 0.1402, 0.5934], ["O", 0.8787, 0.1857, 0.7801], ["O", 0.5937, 0.035, 0.2265], ["Ti", 0.664, 0.0361, 0.6417], ["Ti", 0.2796, 0.2112, 0.2739], ["O", 0.1446, 0.4735, 0.001], ["Zn", 0.6293, 0.646, 0.9608], ["Ti", 0.0975, 0.6301, 0.9204], ["O", 0.2555, 0.2877, 0.133], ["Ti", 0.7305, 0.4871, 0.4428], ["O", 0.7445, 0.491, 0.7936], ["N", 0.7867, 0.2167, 0.2624], ["N", 0.5379, 0.7856, 0.328], ["Zn", 0.8633, 0.4871, 0.9838], ["O", 0.9191, 0.3938, 0.6487], ["O", 0.035, 0.7771, 0.3845], ["Zn", 0.3345, 0.2532, 0.9855], ["Zn", 0.9476, 0.6616, 0.477], ["Ti", 0.4684, 0.5395, 0.568], ["O", 0.0036, 0.6731, 0.0521], ["O", 0.1775, 0.3858, 0.6825], ["Zn", 0.398, 0.4402, 0.3031], ["O", 0.0039, 0.6173, 0.6385], ["O", 0.9465, 0.2613, 0.4575]]}, "run_times": ["r²SCAN and HSE06 on the channel's crystal in our DFT code (8 atoms): 8 s on 16 vCPUs (Intel Xeon).", "melt, quench and vibrations of the glass with PET-MAD, 6 runs (125 atoms): 2,116 to 4,149 s each on 4 vCPUs (AMD EPYC).", "r²SCAN relaxation of the glass in our DFT code, 6 runs (125 atoms): 330 to 1,389 s each on 16 vCPUs (AMD EPYC, Intel Xeon).", "levels of the glass in our DFT code, once with HSE06 and twice with dielectric-dependent PBE0, 6 runs (125 atoms): 456 to 1,159 s each on 16 vCPUs (AMD EPYC, Intel Xeon).", "melt and quench of the insulator on the channel with PET-MAD, 10 runs (293 atoms): 778 to 2,453 s each on 16 vCPUs (AMD EPYC, Intel Xeon).", "r²SCAN relaxation of the stack in our DFT code, 10 runs (389 atoms): 245 to 793 s each on 16 vCPUs (AMD EPYC, Intel Xeon)."]}